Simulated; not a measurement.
{"formula": "La5Cu", "space_group": "P4/mmm", "property": "electric field gradients and quadrupole couplings", "method": {"name": "r²SCAN", "program": "dft", "known_error": "These runs use the DFT code's usual PAW data, as the ground state did."}, "notes": ["The gradients are for atoms at rest. Vzz is the tensor's principal value of largest size. A coupling is the size of eQVzz/h, for the isotope's tabulated quadrupole moment Q (Stone, IAEA, INDC(NDS)-0833, 2021). A site's number counts its element's sites in the structure's order.", "The gradients are those of the magnetic state, whose order, uneven filling of the orbitals or slight distortion can give a site a gradient or an asymmetry that the structure's symmetry forbids. Where it makes a site's atoms differ, the largest is given. An NQR line leaves out the hyperfine field of that order, which would split it.", "The remaining notes are on the crystal's structure and ground state.", "r²SCAN can give a metal moments that are too large, or that the real one lacks, and can choose the wrong order."], "caution": "Some of these results are doubtful; see the notes after them.", "structure": {"cell": {"a": 3.758, "c": 14.204}, "sites": [["La", "1a", 0, 0, 0], ["La", "2g", 0, 0, 0.3795], ["La", "2h", 0.5, 0.5, 0.1858], ["Cu", "1d", 0.5, 0.5, 0.5]], "relaxed_in": "r²SCAN", "starting_structure": "a calculated one from the Alexandria database"}, "values": {"sites": {"La1": {"Vzz_1e21_V_per_m2": 1.42, "asymmetry": 0.0, "isotope": "139La", "quadrupole_coupling_size_MHz": 7.08, "highest_NQR_line_MHz": 1.52}, "La2": {"Vzz_1e21_V_per_m2": 4.76, "asymmetry": 0.0, "isotope": "139La", "quadrupole_coupling_size_MHz": 23.7, "highest_NQR_line_MHz": 5.08}, "La3": {"Vzz_1e21_V_per_m2": 2.08, "asymmetry": 0.0, "isotope": "139La", "quadrupole_coupling_size_MHz": 10.4, "highest_NQR_line_MHz": 2.22}, "Cu": {"Vzz_1e21_V_per_m2": -1.03, "asymmetry": 0.0, "Vzz_axis": "along c", "isotope": "63Cu", "quadrupole_coupling_size_MHz": 5.47, "highest_NQR_line_MHz": 2.74}}}, "ground_state": {"method": "r²SCAN", "program": "dft", "energy_above_hull_meV_per_atom": null, "magnetic_order": "antiferromagnetic"}, "notes_on_the_results": {"notes": ["At La1, La2 and La3, a coarser mesh of k-points may change the gradient by up to a quarter, or by 0.04 × 10²¹ V/m² where it is small.", "The remaining notes are on the crystal's structure and ground state.", "We don't give the energy above the hull, which is in doubt."]}, "run_times": {"this_property": ["r²SCAN single point with electric field gradients (6 atoms, 1,936 k-points, spin-polarised): 3.1 min on 16 vCPUs (Intel Xeon).", "r²SCAN single point with electric field gradients on a coarser k-mesh as a check (6 atoms, 864 k-points, spin-polarised): 3.1 min on 4 vCPUs (Intel Xeon).", "Together these used 61 vCPU-minutes."]}}